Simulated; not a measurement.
{"material": "amorphous SiO₂/largely crystalline HfO₂ with an oxide layer of 75% Ti and 25% C", "family": "dipole layers between amorphous silica and largely crystalline hafnia", "design": {"dopant": "Ti", "codopant": "C", "share": 25}, "added_cations_1e14_per_cm2": {"C": 1.81, "Ti": 5.44}, "method": "Learned potentials made this structure. NEP89 quenched the two films, and PET-MAD relaxed them, and then, with every mass set to 25 u, melted the middle of the stack at 5000 K, held it at 3200 K for 4.5 ps, cooled it to 1400 K in 9 ps and then to 100 K, and relaxed it. r²SCAN at 500 eV (PAW, Γ point, dipole correction) then relaxed it for up to 12 steps, towards 0.12 eV/Å. Atoms tagged 0 stayed where the potentials put them, and those tagged 2 moved as one body. The undoped stacks' and crystalline oxides' values were calculated beforehand in the DFT code, with the same PAW files. A threshold shift is the vacuum step of a blank, which is the same stack with a layer of HfO₂, less this stack's. In trials with C alone, no chain of bonds joined the silica to the hafnia in 12 of 16 cells. The shift of such a cell is that of two separate faces with the oxide between them, and not of a bonded gate stack. About half of the carbon was free CO₂.", "check_against_measurements": "This method missed its check: for six elements, differences between mean shifts were 0.32 V off, where 0.25 was allowed and predicting no change gives 0.44. That supports a large change's direction, and not its size. The other quantities are unchecked. No measured shift was compared for C. Measured with Ti alone, in other stacks: about +0.25 V for 1 nm of its oxide (Maeng et al., Applied Physics Letters 96, 082905, 2010).", "limits": "There is no silicon channel, gate metal or fixed charge, and the layer was put at the interface by hand. The potentials have no explicit long-range electrostatics. PET-MAD's energies favour large dipoles more than r²SCAN's do, so it probably exaggerates differences between layers. The slab's free faces can set its gap. The melt's height is fixed by an assumed volume for each oxide, which the added thickness mostly repeats.", "note": "This is one small glass. Its step scatters from glass to glass by 0.6 to 1.2 V, depending on the layer, so only the mean of many is a prediction. A state's shares are as the DFT code divides it among the atoms, and another division would give other shares.", "zero_of_the_shifts": "The blank only adds HfO₂ to HfO₂, which should shift nothing, yet its vacuum step lies 0.26 ± 0.05 V from that of the stack with no layer, for an unknown cause. So the zero of these shifts is unsure by about that much, and those from the blank were mostly more negative than the measured ones. This layer's mean shift is negative from the blank and positive from the stack with no layer, so the calculation doesn't show which way it moves a threshold.", "threshold_shift_of_all_cells_V": {"mean": -0.143, "standard_error": 0.059, "cells": 124, "mean_from_the_stack_with_no_layer": 0.131}, "r2SCAN": {"vacuum_step_hafnia_less_silica_eV": -1.827, "slab_gap_eV": 3.495, "highest_filled_state_shares": {"O": 0.95, "Si": 0.0, "Hf": 0.02, "Ti": 0.01, "C": 0.01}, "lowest_empty_state_shares": {"O": 0.2, "Si": 0.0, "Hf": 0.02, "Ti": 0.78, "C": 0.0}, "threshold_shift_V": 0.412, "largest_force_left_eV_per_angstrom": 0.116, "dopants": {"C": {"effective_coordination_number": 2.49, "oxygen_bond_angstrom": 1.221, "share_of_its_oxygens_on_Si": 0.0, "share_of_its_oxygens_on_Hf": 0.4}, "Ti": {"effective_coordination_number": 4.13, "oxygen_bond_angstrom": 1.848, "share_of_its_oxygens_on_Si": 0.21, "share_of_its_oxygens_on_Hf": 0.47}}, "Si_O_Si_bridges": 46, "oxygens_on_one_Si": 4, "O_O_bonds": 0}, "structure_from_the_learned_potentials": {"cell_angstrom": [10.5, 10.5, 29.0], "elements": "O O O O O Si Si O Si Si Si O Si Si O O O Si O Si Si O O Si Si Si O O O O O Si O O O O O O O O Si O O O Si O O O O O O O O Si O O O Si Si O Si Si Si O Si O Si O O O O O Hf O O O Hf O Hf O O O O O O O Hf O O O Hf Hf O O O O Hf O O O O O O Hf Hf O Hf O Hf O O Hf O O Hf Hf O O Hf O Hf O Hf O Hf O Hf O O Hf O Hf O O Hf O O O O O O O Hf Hf Ti Ti O O O C O O Ti O O C Ti O O O O Ti O O O O O Ti", "tags": "101011000000111100101101001100010011001110100001010111001011010010110110211222221212112212212221212111111112222111222112211211122212121221211211111111111111111111111111", "positions_angstrom": [[9.802, 7.332, 10.403], [6.463, 9.793, 5.137], [8.393, 5.939, 12.109], [7.145, 3.904, 5.518], [5.748, 5.404, 12.303], [9.288, 0.783, 8.871], [5.062, 9.721, 5.976], [4.737, 3.018, 6.061], [2.286, 0.317, 6.055], [1.471, 7.931, 7.324], [6.609, 5.971, 8.411], [3.157, 4.156, 7.791], [2.195, 5.684, 11.589], [9.696, 5.885, 11.144], [1.247, 8.177, 8.908], [6.195, 6.002, 16.525], [5.326, 6.929, 8.036], [5.747, 4.28, 6.253], [2.677, 7.164, 11.961], [3.699, 2.698, 7.251], [0.188, 8.65, 10.037], [3.173, 4.636, 12.36], [3.79, 0.089, 5.419], [4.738, 4.173, 12.169], [8.681, 3.822, 6.086], [6.807, 9.943, 8.405], [9.794, 9.913, 9.568], [5.809, 10.245, 12.067], [4.597, 8.189, 5.866], [6.177, 4.528, 7.804], [0.676, 4.201, 8.43], [4.008, 2.316, 10.035], [8.748, 3.639, 7.706], [8.982, 10.395, 5.198], [0.595, 5.532, 11.916], [6.818, 5.965, 9.986], [1.889, 9.407, 6.767], [8.011, 6.479, 7.69], [9.757, 2.154, 9.611], [7.652, 0.796, 8.797], [2.151, 4.206, 9.047], [4.516, 2.015, 8.47], [4.902, 3.514, 10.684], [9.978, 0.842, 7.414], [9.97, 1.032, 5.799], [5.452, 10.163, 7.515], [8.366, 7.775, 5.375], [2.463, 2.851, 9.895], [2.732, 6.909, 7.072], [1.011, 9.132, 11.331], [0.962, 0.732, 5.191], [5.202, 3.165, 13.322], [3.27, 9.605, 12.578], [2.06, 8.579, 12.422], [9.45, 2.54, 5.439], [2.49, 1.681, 6.929], [6.502, 7.761, 11.922], [7.912, 9.303, 5.716], [6.854, 9.234, 11.411], [6.644, 9.161, 9.794], [9.066, 6.73, 6.43], [6.882, 6.251, 11.576], [4.341, 6.862, 6.726], [4.889, 5.607, 5.822], [4.358, 0.267, 12.476], [9.337, 5.275, 5.748], [9.746, 3.651, 8.972], [8.27, 9.691, 12.054], [0.046, 7.358, 6.76], [2.384, 5.492, 9.985], [9.333, 4.694, 10.115], [7.828, 9.237, 7.35], [9.538, 9.414, 22.323], [1.469, 6.081, 19.647], [1.475, 2.42, 20.083], [0.151, 0.664, 22.043], [6.869, 7.664, 23.414], [5.718, 2.414, 23.853], [4.278, 2.412, 22.333], [2.91, 9.406, 23.795], [9.29, 9.503, 20.189], [0.466, 5.914, 23.859], [10.117, 10.498, 14.243], [5.718, 5.917, 23.853], [5.073, 2.093, 16.218], [9.235, 2.493, 20.221], [6.87, 4.165, 23.419], [2.909, 5.909, 23.807], [4.016, 9.549, 20.148], [0.151, 4.162, 22.046], [9.535, 2.414, 22.325], [2.979, 7.604, 19.725], [2.873, 0.662, 21.848], [5.398, 4.162, 22.037], [2.91, 2.404, 23.812], [6.486, 0.775, 18.208], [9.537, 5.914, 22.322], [3.998, 2.306, 20.131], [0.466, 2.411, 23.863], [9.594, 7.679, 18.452], [3.9, 0.685, 18.062], [4.849, 7.681, 18.782], [9.029, 4.049, 18.081], [5.22, 2.375, 18.451], [10.372, 5.72, 18.298], [8.892, 6.115, 16.531], [10.433, 9.636, 18.482], [5.4, 7.66, 22.027], [4.281, 5.91, 22.332], [2.876, 7.65, 21.847], [8.157, 2.418, 23.791], [7.924, 7.747, 19.697], [4.921, 9.573, 16.336], [3.987, 5.774, 20.196], [1.618, 7.659, 23.432], [1.616, 4.159, 23.439], [8.126, 4.164, 21.834], [7.258, 3.633, 15.257], [5.116, 5.763, 18.189], [8.126, 0.668, 21.834], [6.867, 0.665, 23.416], [9.246, 5.781, 20.137], [2.646, 0.646, 19.698], [8.157, 9.415, 23.783], [2.532, 4.222, 19.706], [1.618, 9.134, 19.483], [7.801, 0.723, 19.76], [2.874, 4.152, 21.855], [0.467, 9.412, 23.86], [4.283, 9.41, 22.325], [3.027, 6.71, 17.647], [1.618, 0.66, 23.434], [9.189, 0.791, 18.284], [0.154, 7.665, 22.038], [7.8, 4.185, 19.752], [5.718, 9.414, 23.846], [8.158, 5.918, 23.786], [1.029, 6.468, 16.712], [8.128, 7.662, 21.831], [6.767, 9.423, 19.987], [6.78, 6.013, 19.49], [5.396, 0.664, 22.031], [0.022, 2.395, 18.664], [5.403, 9.546, 18.338], [7.513, 4.788, 16.573], [8.546, 7.973, 16.494], [2.223, 0.275, 15.506], [6.479, 4.004, 18.029], [3.647, 5.108, 15.38], [2.076, 7.182, 16.889], [3.918, 4.068, 18.22], [10.1, 9.14, 16.518], [0.939, 9.573, 15.175], [1.085, 4.045, 18.183], [1.327, 8.408, 13.847], [2.868, 4.261, 15.371], [6.1, 2.302, 14.641], [2.17, 8.354, 16.449], [4.523, 0.826, 14.012], [2.09, 3.393, 15.365], [1.181, 0.776, 18.22], [8.419, 10.127, 13.85], [7.336, 1.031, 14.278], [7.28, 8.439, 17.727], [8.045, 8.645, 14.901], [6.673, 2.483, 20.008], [3.94, 1.176, 11.181], [4.01, 0.484, 15.865]]}, "structure_after_r2SCAN": {"cell_angstrom": [10.5, 10.5, 29.0], "elements": "O O O O O Si Si O Si Si Si O Si Si O O O Si O Si Si O O Si Si Si O O O O O Si O O O O O O O O Si O O O Si O O O O O O O O Si O O O Si Si O Si Si Si O Si O Si O O O O O Hf O O O Hf O Hf O O O O O O O Hf O O O Hf Hf O O O O Hf O O O O O O Hf Hf O Hf O Hf O O Hf O O Hf Hf O O Hf O Hf O Hf O Hf O Hf O O Hf O Hf O O Hf O O O O O O O Hf Hf Ti Ti O O O C O O Ti O O C Ti O O O O Ti O O O O O Ti", "tags": "101011000000111100101101001100010011001110100001010111001011010010110110211222221212112212212221212111111112222111222112211211122212121221211211111111111111111111111111", "positions_angstrom": [[9.761, 7.329, 10.398], [6.463, 9.793, 5.137], [8.376, 5.904, 12.116], [7.145, 3.904, 5.518], [5.709, 5.431, 12.285], [9.281, 0.784, 8.866], [5.062, 9.721, 5.976], [4.737, 3.018, 6.061], [2.286, 0.317, 6.055], [1.471, 7.931, 7.324], [6.609, 5.971, 8.411], [3.157, 4.156, 7.791], [2.156, 5.711, 11.558], [9.665, 5.876, 11.129], [1.231, 8.168, 8.907], [5.825, 6.069, 16.373], [5.326, 6.929, 8.036], [5.747, 4.28, 6.253], [2.62, 7.189, 11.96], [3.699, 2.698, 7.251], [0.151, 8.64, 10.013], [3.127, 4.658, 12.318], [3.79, 0.089, 5.419], [4.688, 4.216, 12.115], [8.681, 3.822, 6.086], [6.807, 9.943, 8.405], [9.758, 9.894, 9.535], [5.715, 10.18, 12.112], [4.597, 8.189, 5.866], [6.177, 4.528, 7.804], [0.676, 4.201, 8.43], [3.993, 2.325, 10.017], [8.748, 3.639, 7.706], [8.982, 10.395, 5.198], [0.568, 5.531, 11.895], [6.822, 5.969, 9.984], [1.889, 9.407, 6.767], [8.011, 6.479, 7.69], [9.761, 2.148, 9.612], [7.644, 0.798, 8.8], [2.148, 4.215, 9.039], [4.516, 2.015, 8.47], [4.874, 3.542, 10.645], [9.978, 0.842, 7.414], [9.97, 1.032, 5.799], [5.452, 10.163, 7.515], [8.366, 7.775, 5.375], [2.45, 2.862, 9.891], [2.732, 6.909, 7.072], [0.95, 9.144, 11.311], [0.962, 0.732, 5.191], [5.103, 3.181, 13.254], [3.162, 9.634, 12.583], [1.972, 8.591, 12.417], [9.45, 2.54, 5.439], [2.49, 1.681, 6.929], [6.542, 7.762, 11.925], [7.912, 9.303, 5.716], [6.792, 9.244, 11.393], [6.576, 9.171, 9.786], [9.066, 6.73, 6.43], [6.878, 6.248, 11.571], [4.341, 6.862, 6.726], [4.889, 5.607, 5.822], [4.272, 0.267, 12.452], [9.337, 5.275, 5.748], [9.747, 3.643, 8.967], [8.198, 9.8, 11.975], [0.046, 7.358, 6.76], [2.368, 5.518, 9.959], [9.316, 4.687, 10.1], [7.828, 9.237, 7.35], [9.157, 9.52, 22.203], [1.107, 6.202, 19.53], [1.117, 2.525, 19.963], [-0.23, 0.77, 21.923], [6.489, 7.77, 23.294], [5.337, 2.52, 23.733], [3.898, 2.518, 22.213], [2.529, 9.511, 23.676], [8.934, 9.615, 20.075], [0.085, 6.02, 23.739], [9.974, 10.58, 14.165], [5.338, 6.023, 23.733], [4.823, 2.194, 16.139], [8.878, 2.601, 20.096], [6.489, 4.27, 23.299], [2.528, 6.015, 23.687], [3.663, 9.648, 20.041], [-0.229, 4.268, 21.926], [9.154, 2.52, 22.206], [2.619, 7.702, 19.615], [2.492, 0.768, 21.728], [5.018, 4.268, 21.917], [2.529, 2.51, 23.692], [6.157, 0.866, 18.106], [9.156, 6.02, 22.202], [3.64, 2.402, 20.018], [0.086, 2.517, 23.743], [9.263, 7.788, 18.354], [3.582, 0.776, 17.944], [4.446, 7.787, 18.605], [8.671, 4.172, 17.968], [4.893, 2.477, 18.346], [10.022, 5.83, 18.188], [8.558, 6.233, 16.437], [10.103, 9.742, 18.381], [5.019, 7.766, 21.908], [3.9, 6.016, 22.212], [2.495, 7.756, 21.727], [7.776, 2.524, 23.671], [7.58, 7.849, 19.577], [4.662, 9.665, 16.227], [3.622, 5.881, 20.074], [1.237, 7.765, 23.312], [1.236, 4.265, 23.319], [7.745, 4.27, 21.714], [7.057, 3.702, 15.197], [4.744, 5.862, 18.032], [7.745, 0.774, 21.714], [6.486, 0.771, 23.296], [8.881, 5.886, 20.022], [2.308, 0.752, 19.571], [7.776, 9.521, 23.664], [2.182, 4.327, 19.578], [1.273, 9.244, 19.385], [7.464, 0.822, 19.639], [2.493, 4.258, 21.735], [0.086, 9.518, 23.74], [3.902, 9.516, 22.205], [2.683, 6.622, 17.51], [1.238, 0.766, 23.314], [8.856, 0.887, 18.166], [-0.227, 7.771, 21.918], [7.438, 4.301, 19.634], [5.338, 9.52, 23.726], [7.777, 6.024, 23.666], [0.667, 6.605, 16.593], [7.747, 7.768, 21.711], [6.413, 9.509, 19.872], [6.42, 6.143, 19.351], [5.016, 0.77, 21.911], [-0.319, 2.498, 18.548], [5.065, 9.643, 18.238], [7.187, 4.903, 16.476], [8.261, 8.083, 16.392], [1.994, 0.336, 15.406], [6.13, 4.123, 17.922], [3.225, 5.116, 15.205], [1.768, 7.225, 16.799], [3.579, 4.139, 18.114], [9.849, 9.225, 16.427], [0.737, 9.607, 15.108], [0.734, 4.158, 18.073], [1.187, 8.419, 13.818], [2.475, 4.228, 15.208], [5.927, 2.342, 14.61], [1.943, 8.421, 16.444], [4.383, 0.89, 13.96], [1.734, 3.335, 15.205], [0.85, 0.882, 18.104], [8.277, 10.224, 13.77], [7.199, 1.108, 14.26], [6.964, 8.536, 17.607], [7.83, 8.738, 14.776], [6.324, 2.589, 19.892], [3.931, 1.17, 11.141], [3.77, 0.581, 15.77]]}, "run_times": ["melt and quench of 2 cells with the learned potential PET-MAD, 64 runs (168 atoms): 2,254 to 6,858 s each on 4 vCPUs (AMD EPYC, Intel Xeon).", "r²SCAN relaxation, 124 runs (168 atoms): 97 to 1,110 s each on 16 vCPUs (AMD EPYC, Intel Xeon).", "HSE06 single point, 4 runs (168 atoms): 434 to 783 s each on 16 vCPUs (AMD EPYC, Intel Xeon)."]}